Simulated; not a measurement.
{"material": "amorphous BeHfO₃ on 4H-SiC", "family": "amorphous insulators on GaN and silicon carbide", "design": {"channel": "4H-SiC", "host": "Hf", "guest": "Be", "share": 0.5, "nitrogen": 0}, "what": "one periodic stack of amorphous BeHfO₃ and 4H-SiC(0001), with two interfaces", "formula": "Be22Hf22C120H24O78Si120", "method": "Quenched from the melt with the learned potential PET-MAD, and partly relaxed in r²SCAN with the channel's inner planes held. The barriers use this stack's line-up, HSE06 edges for the channel, and dielectric-dependent PBE0 edges for the vibrating glass. The channel is two mirrored halves, whose backs are capped with hydrogen and face each other across a gap.", "check_against_measurements": {"summary": "Barriers for holes were compared with 18 photoemission values from three groups, mostly of simple oxides on GaN. A change of insulator within one group's values was 0.63 eV off, against 1.03 eV for predicting no change, but among the metal oxides alone it was hardly better than predicting no change. Barriers for electrons failed the same check (1.6 eV off, no better than no change), and oxynitrides, the interface's own dipole and the other properties are unchecked.", "properties": {"barrier for holes": {"bar": "missed, with an error in a change of 0.63 eV, where 0.5 was allowed and predicting no change gives 1.03", "least_change_taken_as_resolved": "0.65 eV"}}, "failed": {"barrier for electrons": "an error in a change of 1.63 eV, against a bar of 0.50 and 1.60 for predicting no change"}}, "known_limit": "Against 12 measured cases on GaN and SiC, ten of this method's conduction edges were within about 0.8 eV, as often high as low. MgO's was about 3 eV too low, and that of an oxide of Al and Ti 1.5 eV too high. So a change in the barrier for electrons between insulators was no better than predicting none.", "caveats": ["By our own rule, a cell is partly crystallised if its cations' strongest Bragg peak is over half a perfect crystal's. Glassy ones have 0.15 to 0.4 of it, and some lie between.", "The hybrid's gaps of these glasses can miss those of real films by about 2 eV either way. Silica's is 9.9 eV against a measured 8.9 (Afanas'ev and Stesmans, 2000), and MgO's barriers on GaN are 2.3 eV for holes and 0.1 for electrons, against a measured 1.2 and 2.8 (Supardan and colleagues, 2019)."], "against_photoemission": "This very pair wasn't compared. In the check's Al₂Hf₂O₇ on 4H-SiC, the insulator's conduction edge over the channel's valence edge is 0.24 eV below one group's measured value, and the barrier for holes is 1.01 eV above one group's measured value. In the check's HfO₂ on 4H-SiC, the insulator's conduction edge over the channel's valence edge is 0.23 eV above one group's measured value, and the barrier for holes is 0.57 eV above one group's measured value. This design may miss by another amount.", "quench_ps": 13.8, "partly_crystallised": false, "strongest_bragg_peak_of_the_cations": 0.159, "barriers_ev": {"electrons": 0.765, "holes": 2.643}, "r2scan_gap_at_one_k_point_ev": 2.91, "largest_force_left_ev_angstrom": 0.046, "structure_from_learned_potential": {"lattice_angstrom": [[9.228, 5.328, 0.0], [-9.228, 5.328, 0.0], [0.0, 0.0, 44.898]], "sites_fractional": [["Si", 0.0017, 0.5044, 0.6083], ["Si", 0.1626, 0.8318, 0.6127], ["Si", 0.993, 0.9988, 0.6114], ["Si", 0.1643, 0.3311, 0.6113], ["Si", 0.3355, 0.6718, 0.6122], ["Si", 0.3383, 0.1684, 0.6126], ["Si", 0.5068, 0.5061, 0.6132], ["Si", 0.6649, 0.8409, 0.61], ["Si", 0.5015, 0.0044, 0.6096], ["Si", 0.6716, 0.3402, 0.6109], ["Si", 0.8333, 0.6687, 0.6081], ["Si", 0.8364, 0.1751, 0.6097], ["C", 0.1698, 0.6703, 0.5966], ["C", 0.3314, 0.9996, 0.5976], ["C", 0.1665, 0.1649, 0.5984], ["C", 0.3345, 0.5012, 0.5994], ["C", 0.499, 0.8363, 0.5961], ["C", 0.5027, 0.3376, 0.5976], ["C", 0.6669, 0.6728, 0.5967], ["C", 0.8324, 0.0052, 0.5961], ["C", 0.6684, 0.1722, 0.5966], ["C", 0.8336, 0.502, 0.5949], ["C", 0.9999, 0.8373, 0.5966], ["C", 0.0034, 0.3378, 0.5956], ["Si", 0.1678, 0.6678, 0.5546], ["Si", 0.3323, 0.9995, 0.555], ["Si", 0.1667, 0.1659, 0.5552], ["Si", 0.3334, 0.5, 0.5556], ["Si", 0.4995, 0.8336, 0.5542], ["Si", 0.5005, 0.3342, 0.5551], ["Si", 0.6663, 0.6676, 0.5545], ["Si", 0.8331, 0.0007, 0.5542], ["Si", 0.6669, 0.1678, 0.5543], ["Si", 0.8328, 0.4998, 0.5536], ["Si", 0.0005, 0.8347, 0.5545], ["Si", 0.0009, 0.3341, 0.554], ["C", 0.1667, 0.5, 0.5404], ["C", 0.3333, 0.8333, 0.5404], ["C", 0.1667, 1.0, 0.5404], ["C", 0.3333, 0.3333, 0.5404], ["C", 0.5, 0.6667, 0.5404], ["C", 0.5, 0.1667, 0.5404], ["C", 0.6667, 0.5, 0.5404], ["C", 0.8333, 0.8333, 0.5404], ["C", 0.6667, 1.0, 0.5404], ["C", 0.8333, 0.3333, 0.5404], ["C", 0.0, 0.6667, 0.5404], ["C", 0.0, 0.1667, 0.5404], ["Si", 0.1667, 0.5, 0.4982], ["Si", 0.3333, 0.8333, 0.4982], ["Si", 0.1667, 1.0, 0.4982], ["Si", 0.3333, 0.3333, 0.4982], ["Si", 0.5, 0.6667, 0.4982], ["Si", 0.5, 0.1667, 0.4982], ["Si", 0.6667, 0.5, 0.4982], ["Si", 0.8333, 0.8333, 0.4982], ["Si", 0.6667, 1.0, 0.4982], ["Si", 0.8333, 0.3333, 0.4982], ["Si", 0.0, 0.6667, 0.4982], ["Si", 0.0, 0.1667, 0.4982], ["C", 0.1667, 0.6667, 0.4842], ["C", 0.3333, 0.0, 0.4842], ["C", 0.1667, 0.1667, 0.4842], ["C", 0.3333, 0.5, 0.4842], ["C", 0.5, 0.8333, 0.4842], ["C", 0.5, 0.3333, 0.4842], ["C", 0.6667, 0.6667, 0.4842], ["C", 0.8333, 0.0, 0.4842], ["C", 0.6667, 0.1667, 0.4842], ["C", 0.8333, 0.5, 0.4842], ["C", 0.0, 0.8333, 0.4842], ["C", 0.0, 0.3333, 0.4842], ["Si", 0.1667, 0.6667, 0.4421], ["Si", 0.3333, 0.0, 0.4421], ["Si", 0.1667, 0.1667, 0.4421], ["Si", 0.3333, 0.5, 0.4421], ["Si", 0.5, 0.8333, 0.4421], ["Si", 0.5, 0.3333, 0.4421], ["Si", 0.6667, 0.6667, 0.4421], ["Si", 0.8333, 0.0, 0.4421], ["Si", 0.6667, 0.1667, 0.4421], ["Si", 0.8333, 0.5, 0.4421], ["Si", 0.0, 0.8333, 0.4421], ["Si", 0.0, 0.3333, 0.4421], ["C", 1.0, 0.5, 0.4282], ["C", 0.1667, 0.8333, 0.4282], ["C", 0.0, 0.0, 0.4282], ["C", 0.1667, 0.3333, 0.4282], ["C", 0.3333, 0.6667, 0.4282], ["C", 0.3333, 0.1667, 0.4282], ["C", 0.5, 0.5, 0.4282], ["C", 0.6667, 0.8333, 0.4282], ["C", 0.5, 1.0, 0.4282], ["C", 0.6667, 0.3333, 0.4282], ["C", 0.8333, 0.6667, 0.4282], ["C", 0.8333, 0.1667, 0.4282], ["Si", 1.0, 0.5, 0.3861], ["Si", 0.1667, 0.8333, 0.3861], ["Si", 0.0, 0.0, 0.3861], ["Si", 0.1667, 0.3333, 0.3861], ["Si", 0.3333, 0.6667, 0.3861], ["Si", 0.3333, 0.1667, 0.3861], ["Si", 0.5, 0.5, 0.3861], ["Si", 0.6667, 0.8333, 0.3861], ["Si", 0.5, 1.0, 0.3861], ["Si", 0.6667, 0.3333, 0.3861], ["Si", 0.8333, 0.6667, 0.3861], ["Si", 0.8333, 0.1667, 0.3861], ["C", 0.1667, 0.6667, 0.372], ["C", 0.3333, 0.0, 0.372], ["C", 0.1667, 0.1667, 0.372], ["C", 0.3333, 0.5, 0.372], ["C", 0.5, 0.8333, 0.372], ["C", 0.5, 0.3333, 0.372], ["C", 0.6667, 0.6667, 0.372], ["C", 0.8333, 0.0, 0.372], ["C", 0.6667, 0.1667, 0.372], ["C", 0.8333, 0.5, 0.372], ["C", 0.0, 0.8333, 0.372], ["C", 0.0, 0.3333, 0.372], ["H", 0.1667, 0.6667, 0.3482], ["H", 0.3333, 0.0, 0.3482], ["H", 0.1667, 0.1667, 0.3482], ["H", 0.3333, 0.5, 0.3482], ["H", 0.5, 0.8333, 0.3482], ["H", 0.5, 0.3333, 0.3482], ["H", 0.6667, 0.6667, 0.3482], ["H", 0.8333, 0.0, 0.3482], ["H", 0.6667, 0.1667, 0.3482], ["H", 0.8333, 0.5, 0.3482], ["H", 0.0, 0.8333, 0.3482], ["H", 0.0, 0.3333, 0.3482], ["Si", 1.0, 0.5032, 0.0009], ["Si", 0.1673, 0.8333, 0.0002], ["Si", 0.9964, 0.9986, 0.0022], ["Si", 0.1629, 0.3287, 0.0003], ["Si", 0.3307, 0.6665, 0.0006], ["Si", 0.3278, 0.1591, 0.0001], ["Si", 0.4891, 0.4918, 0.9981], ["Si", 0.658, 0.8267, 0.9996], ["Si", 0.5014, 0.9999, 0.9995], ["Si", 0.6637, 0.3345, 0.0008], ["Si", 0.8301, 0.6711, 0.9981], ["Si", 0.8334, 0.1685, 0.9991], ["C", 0.1653, 0.6672, 0.0145], ["C", 0.3336, 0.9971, 0.0144], ["C", 0.1644, 0.1646, 0.015], ["C", 0.3278, 0.4983, 0.0137], ["C", 0.497, 0.8321, 0.014], ["C", 0.4947, 0.3294, 0.0136], ["C", 0.6598, 0.661, 0.0129], ["C", 0.8267, 0.9975, 0.0138], ["C", 0.6669, 0.1675, 0.0135], ["C", 0.8322, 0.5035, 0.0134], ["C", 0.9994, 0.8323, 0.0138], ["C", 0.9986, 0.3343, 0.0138], ["Si", 0.1666, 0.6668, 0.0564], ["Si", 0.3335, 0.9995, 0.0561], ["Si", 0.1667, 0.1666, 0.0565], ["Si", 0.3325, 0.4997, 0.0558], ["Si", 0.4997, 0.8332, 0.056], ["Si", 0.4989, 0.3328, 0.0557], ["Si", 0.6653, 0.6652, 0.0553], ["Si", 0.8316, 0.9996, 0.0559], ["Si", 0.6668, 0.1666, 0.0558], ["Si", 0.8331, 0.5012, 0.0558], ["Si", 0.9999, 0.8329, 0.056], ["Si", 0.9998, 0.3334, 0.056], ["C", 0.1667, 0.5, 0.07], ["C", 0.3333, 0.8333, 0.07], ["C", 0.1667, 1.0, 0.07], ["C", 0.3333, 0.3333, 0.07], ["C", 0.5, 0.6667, 0.07], ["C", 0.5, 0.1667, 0.07], ["C", 0.6667, 0.5, 0.07], ["C", 0.8333, 0.8333, 0.07], ["C", 0.6667, 1.0, 0.07], ["C", 0.8333, 0.3333, 0.07], ["C", 0.0, 0.6667, 0.07], ["C", 0.0, 0.1667, 0.07], ["Si", 0.1667, 0.5, 0.1122], ["Si", 0.3333, 0.8333, 0.1122], ["Si", 0.1667, 1.0, 0.1122], ["Si", 0.3333, 0.3333, 0.1122], ["Si", 0.5, 0.6667, 0.1122], ["Si", 0.5, 0.1667, 0.1122], ["Si", 0.6667, 0.5, 0.1122], ["Si", 0.8333, 0.8333, 0.1122], ["Si", 0.6667, 1.0, 0.1122], ["Si", 0.8333, 0.3333, 0.1122], ["Si", 0.0, 0.6667, 0.1122], ["Si", 0.0, 0.1667, 0.1122], ["C", 0.1667, 0.6667, 0.1262], ["C", 0.3333, 0.0, 0.1262], ["C", 0.1667, 0.1667, 0.1262], ["C", 0.3333, 0.5, 0.1262], ["C", 0.5, 0.8333, 0.1262], ["C", 0.5, 0.3333, 0.1262], ["C", 0.6667, 0.6667, 0.1262], ["C", 0.8333, 0.0, 0.1262], ["C", 0.6667, 0.1667, 0.1262], ["C", 0.8333, 0.5, 0.1262], ["C", 0.0, 0.8333, 0.1262], ["C", 0.0, 0.3333, 0.1262], ["Si", 0.1667, 0.6667, 0.1683], ["Si", 0.3333, 0.0, 0.1683], ["Si", 0.1667, 0.1667, 0.1683], ["Si", 0.3333, 0.5, 0.1683], ["Si", 0.5, 0.8333, 0.1683], ["Si", 0.5, 0.3333, 0.1683], ["Si", 0.6667, 0.6667, 0.1683], ["Si", 0.8333, 0.0, 0.1683], ["Si", 0.6667, 0.1667, 0.1683], ["Si", 0.8333, 0.5, 0.1683], ["Si", 0.0, 0.8333, 0.1683], ["Si", 0.0, 0.3333, 0.1683], ["C", 1.0, 0.5, 0.1821], ["C", 0.1667, 0.8333, 0.1821], ["C", 0.0, 0.0, 0.1821], ["C", 0.1667, 0.3333, 0.1821], ["C", 0.3333, 0.6667, 0.1821], ["C", 0.3333, 0.1667, 0.1821], ["C", 0.5, 0.5, 0.1821], ["C", 0.6667, 0.8333, 0.1821], ["C", 0.5, 1.0, 0.1821], ["C", 0.6667, 0.3333, 0.1821], ["C", 0.8333, 0.6667, 0.1821], ["C", 0.8333, 0.1667, 0.1821], ["Si", 1.0, 0.5, 0.2243], ["Si", 0.1667, 0.8333, 0.2243], ["Si", 0.0, 0.0, 0.2243], ["Si", 0.1667, 0.3333, 0.2243], ["Si", 0.3333, 0.6667, 0.2243], ["Si", 0.3333, 0.1667, 0.2243], ["Si", 0.5, 0.5, 0.2243], ["Si", 0.6667, 0.8333, 0.2243], ["Si", 0.5, 1.0, 0.2243], ["Si", 0.6667, 0.3333, 0.2243], ["Si", 0.8333, 0.6667, 0.2243], ["Si", 0.8333, 0.1667, 0.2243], ["C", 0.1667, 0.6667, 0.2384], ["C", 0.3333, 0.0, 0.2384], ["C", 0.1667, 0.1667, 0.2384], ["C", 0.3333, 0.5, 0.2384], ["C", 0.5, 0.8333, 0.2384], ["C", 0.5, 0.3333, 0.2384], ["C", 0.6667, 0.6667, 0.2384], ["C", 0.8333, 0.0, 0.2384], ["C", 0.6667, 0.1667, 0.2384], ["C", 0.8333, 0.5, 0.2384], ["C", 0.0, 0.8333, 0.2384], ["C", 0.0, 0.3333, 0.2384], ["H", 0.1667, 0.6667, 0.2622], ["H", 0.3333, 0.0, 0.2622], ["H", 0.1667, 0.1667, 0.2622], ["H", 0.3333, 0.5, 0.2622], ["H", 0.5, 0.8333, 0.2622], ["H", 0.5, 0.3333, 0.2622], ["H", 0.6667, 0.6667, 0.2622], ["H", 0.8333, 0.0, 0.2622], ["H", 0.6667, 0.1667, 0.2622], ["H", 0.8333, 0.5, 0.2622], ["H", 0.0, 0.8333, 0.2622], ["H", 0.0, 0.3333, 0.2622], ["O", 0.8599, 0.1965, 0.646], ["Hf", 0.621, 0.6039, 0.7644], ["O", 0.8789, 0.738, 0.7835], ["Be", 0.192, 0.3935, 0.6761], ["O", 0.9106, 0.45, 0.8455], ["O", 0.0119, 0.5235, 0.9636], ["Hf", 0.6936, 0.5654, 0.68], ["Be", 0.2787, 0.9903, 0.9482], ["O", 0.123, 0.6784, 0.8031], ["Be", 0.8597, 0.9905, 0.8365], ["Hf", 0.3049, 0.989, 0.7335], ["O", 0.984, 0.0042, 0.966], ["Be", 0.1669, 0.6689, 0.9498], ["Be", 0.3249, 0.8282, 0.8505], ["O", 0.1547, 0.3011, 0.9638], ["O", 0.65, 0.9346, 0.7087], ["O", 0.4826, 0.1559, 0.7531], ["Be", 0.3605, 0.957, 0.889], ["Hf", 0.5746, 0.2571, 0.7889], ["Hf", 0.9352, 0.6154, 0.7354], ["O", 0.3646, 0.17, 0.6484], ["O", 0.8801, 0.3985, 0.7249], ["O", 0.8167, 0.1017, 0.8599], ["Be", 0.0038, 0.1581, 0.951], ["O", 0.7504, 0.2391, 0.7989], ["Be", 0.562, 0.8191, 0.7317], ["O", 0.1218, 0.3928, 0.8588], ["O", 0.759, 0.7646, 0.6887], ["O", 0.6637, 0.8587, 0.6471], ["Hf", 0.8207, 0.8547, 0.9363], ["O", 0.88, 0.0777, 0.8069], ["Hf", 0.5227, 0.1869, 0.6761], ["O", 0.3168, 0.6264, 0.7788], ["Be", 0.9713, 0.1511, 0.6596], ["O", 0.833, 0.7005, 0.9622], ["O", 0.8417, 0.6605, 0.6442], ["O", 0.7307, 0.5872, 0.7315], ["O", 0.258, 0.1452, 0.7247], ["O", 0.8871, 0.5412, 0.9049], ["O", 0.2986, 0.2467, 0.85], ["O", 0.418, 0.104, 0.8132], ["O", 0.164, 0.9634, 0.7942], ["O", 0.9057, 0.5823, 0.6894], ["O", 0.2898, 0.3337, 0.9134], ["O", 0.8849, 0.6818, 0.8523], ["Hf", 0.4412, 0.7609, 0.9242], ["Hf", 0.2004, 0.048, 0.8365], ["Be", 0.0209, 0.8874, 0.7701], ["O", 0.5363, 0.5226, 0.649], ["Hf", 0.0539, 0.523, 0.8833], ["O", 0.4514, 0.4661, 0.9631], ["Hf", 0.076, 0.1581, 0.7271], ["O", 0.3725, 0.0139, 0.9198], ["Be", 0.3969, 0.3496, 0.7161], ["O", 0.6739, 0.3419, 0.9646], ["O", 0.9909, 0.5134, 0.6444], ["O", 0.6428, 0.8141, 0.9628], ["O", 0.8618, 0.4856, 0.7752], ["O", 0.9767, 0.0029, 0.7582], ["O", 0.3554, 0.6923, 0.6486], ["O", 0.5135, 0.0131, 0.6463], ["Be", 0.8607, 0.6487, 0.8864], ["Hf", 0.8322, 0.3846, 0.9363], ["O", 0.7308, 0.8282, 0.846], ["O", 0.9562, 0.9971, 0.6484], ["Hf", 0.8981, 0.3713, 0.68], ["O", 0.2683, 0.3633, 0.7015], ["O", 0.9958, 0.9751, 0.849], ["O", 0.6854, 0.3451, 0.6485], ["O", 0.2037, 0.6601, 0.9159], ["Be", 0.8675, 0.8194, 0.861], ["O", 0.208, 0.6666, 0.856], ["Hf", 0.9255, 0.3368, 0.7623], ["O", 0.1106, 0.3289, 0.75], ["Hf", 0.4924, 0.8546, 0.6757], ["O", 0.5292, 0.355, 0.6986], ["O", 0.9413, 0.1498, 0.6948], ["O", 0.4421, 0.8699, 0.8814], ["Hf", 0.3053, 0.4012, 0.8742], ["O", 0.8604, 0.1875, 0.9625], ["O", 0.8412, 0.7734, 0.8978], ["Be", 0.87, 0.0443, 0.7732], ["O", 0.5084, 0.9998, 0.9632], ["O", 0.0867, 0.8352, 0.7406], ["O", 0.5851, 0.7868, 0.7654], ["O", 0.9507, 0.334, 0.9078], ["O", 0.3109, 0.1311, 0.9644], ["Hf", 0.7974, 0.1101, 0.9029], ["O", 0.3204, 0.6752, 0.9637], ["Be", 0.3104, 0.3561, 0.9465], ["Hf", 0.2257, 0.5612, 0.8199], ["O", 0.4457, 0.6246, 0.8954], ["O", 0.943, 0.0713, 0.92], ["O", 0.706, 0.191, 0.6938], ["O", 0.4367, 0.4793, 0.7428], ["O", 0.4149, 0.7195, 0.7142], ["O", 0.4016, 0.9779, 0.6975], ["O", 0.1812, 0.83, 0.9629], ["Be", 0.9897, 0.6625, 0.6574], ["O", 0.829, 0.1281, 0.7486], ["O", 0.0547, 0.3872, 0.8013], ["O", 0.6682, 0.1889, 0.9178], ["O", 0.6602, 0.8938, 0.9109], ["O", 0.4052, 0.5606, 0.8392], ["Be", 0.5256, 0.0942, 0.9355], ["O", 0.3429, 0.8738, 0.7702], ["O", 0.1367, 0.3016, 0.6479], ["O", 0.6018, 0.4557, 0.7941], ["O", 0.1222, 0.5996, 0.7453], ["O", 0.2697, 0.9382, 0.8608], ["O", 0.116, 0.4647, 0.6924], ["Be", 0.8026, 0.8712, 0.6637], ["Hf", 0.2611, 0.5238, 0.7295], ["Be", 0.2114, 0.7021, 0.7718], ["O", 0.1324, 0.8041, 0.6482], ["Be", 0.7671, 0.0968, 0.712], ["O", 0.4314, 0.8104, 0.8231], ["Hf", 0.5307, 0.7591, 0.8572], ["Be", 0.3167, 0.9719, 0.793], ["Hf", 0.9182, 0.6159, 0.8118], ["Hf", 0.8958, 0.2625, 0.8296], ["Be", 0.45, 0.7865, 0.7848]]}, "structure_after_r2scan": {"lattice_angstrom": [[9.228, 5.328, 0.0], [-9.228, 5.328, 0.0], [0.0, 0.0, 44.898]], "sites_fractional": [["Si", 0.0022, 0.503, 0.6085], ["Si", 0.163, 0.8302, 0.6124], ["Si", 0.9939, 0.9976, 0.6111], ["Si", 0.1653, 0.3305, 0.611], ["Si", 0.3363, 0.6708, 0.612], ["Si", 0.3395, 0.1672, 0.6125], ["Si", 0.5079, 0.5048, 0.6131], ["Si", 0.6662, 0.8395, 0.6096], ["Si", 0.5022, 0.0028, 0.6094], ["Si", 0.6719, 0.3385, 0.6106], ["Si", 0.8346, 0.6672, 0.6083], ["Si", 0.8373, 0.174, 0.6097], ["C", 0.1701, 0.6688, 0.5966], ["C", 0.3322, 0.9984, 0.5976], ["C", 0.1676, 0.1642, 0.5985], ["C", 0.3356, 0.5005, 0.5994], ["C", 0.5, 0.8354, 0.596], ["C", 0.5031, 0.3366, 0.5975], ["C", 0.6683, 0.6716, 0.5968], ["C", 0.8332, 0.0044, 0.596], ["C", 0.6688, 0.1706, 0.5966], ["C", 0.8345, 0.5011, 0.595], ["C", 0.0003, 0.836, 0.5965], ["C", 0.004, 0.3371, 0.5956], ["Si", 0.1679, 0.6674, 0.5546], ["Si", 0.3324, 0.9991, 0.555], ["Si", 0.1669, 0.1656, 0.5552], ["Si", 0.3336, 0.4998, 0.5555], ["Si", 0.4996, 0.8334, 0.5542], ["Si", 0.5005, 0.334, 0.5551], ["Si", 0.6666, 0.6674, 0.5545], ["Si", 0.8332, 0.0006, 0.5542], ["Si", 0.6671, 0.1675, 0.5543], ["Si", 0.8329, 0.4996, 0.5537], ["Si", 0.0004, 0.8344, 0.5545], ["Si", 0.0009, 0.3341, 0.554], ["C", 0.1667, 0.5, 0.5404], ["C", 0.3333, 0.8333, 0.5404], ["C", 0.1667, 1.0, 0.5404], ["C", 0.3333, 0.3333, 0.5404], ["C", 0.5, 0.6667, 0.5404], ["C", 0.5, 0.1667, 0.5404], ["C", 0.6667, 0.5, 0.5404], ["C", 0.8333, 0.8333, 0.5404], ["C", 0.6667, 1.0, 0.5404], ["C", 0.8333, 0.3333, 0.5404], ["C", 0.0, 0.6667, 0.5404], ["C", 0.0, 0.1667, 0.5404], ["Si", 0.1667, 0.5, 0.4982], ["Si", 0.3333, 0.8333, 0.4982], ["Si", 0.1667, 1.0, 0.4982], ["Si", 0.3333, 0.3333, 0.4982], ["Si", 0.5, 0.6667, 0.4982], ["Si", 0.5, 0.1667, 0.4982], ["Si", 0.6667, 0.5, 0.4982], ["Si", 0.8333, 0.8333, 0.4982], ["Si", 0.6667, 1.0, 0.4982], ["Si", 0.8333, 0.3333, 0.4982], ["Si", 0.0, 0.6667, 0.4982], ["Si", 0.0, 0.1667, 0.4982], ["C", 0.1667, 0.6667, 0.4842], ["C", 0.3333, 0.0, 0.4842], ["C", 0.1667, 0.1667, 0.4842], ["C", 0.3333, 0.5, 0.4842], ["C", 0.5, 0.8333, 0.4842], ["C", 0.5, 0.3333, 0.4842], ["C", 0.6667, 0.6667, 0.4842], ["C", 0.8333, 0.0, 0.4842], ["C", 0.6667, 0.1667, 0.4842], ["C", 0.8333, 0.5, 0.4842], ["C", 0.0, 0.8333, 0.4842], ["C", 0.0, 0.3333, 0.4842], ["Si", 0.1667, 0.6667, 0.4421], ["Si", 0.3333, 0.0, 0.4421], ["Si", 0.1667, 0.1667, 0.4421], ["Si", 0.3333, 0.5, 0.4421], ["Si", 0.5, 0.8333, 0.4421], ["Si", 0.5, 0.3333, 0.4421], ["Si", 0.6667, 0.6667, 0.4421], ["Si", 0.8333, 0.0, 0.4421], ["Si", 0.6667, 0.1667, 0.4421], ["Si", 0.8333, 0.5, 0.4421], ["Si", 0.0, 0.8333, 0.4421], ["Si", 0.0, 0.3333, 0.4421], ["C", 1.0, 0.5, 0.4282], ["C", 0.1667, 0.8333, 0.4282], ["C", 0.0, 0.0, 0.4282], ["C", 0.1667, 0.3333, 0.4282], ["C", 0.3333, 0.6667, 0.4282], ["C", 0.3333, 0.1667, 0.4282], ["C", 0.5, 0.5, 0.4282], ["C", 0.6667, 0.8333, 0.4282], ["C", 0.5, 1.0, 0.4282], ["C", 0.6667, 0.3333, 0.4282], ["C", 0.8333, 0.6667, 0.4282], ["C", 0.8333, 0.1667, 0.4282], ["Si", 1.0, 0.5, 0.3861], ["Si", 0.1667, 0.8333, 0.3861], ["Si", 0.0, 0.0, 0.3861], ["Si", 0.1667, 0.3333, 0.3861], ["Si", 0.3333, 0.6667, 0.3861], ["Si", 0.3333, 0.1667, 0.3861], ["Si", 0.5, 0.5, 0.3861], ["Si", 0.6667, 0.8333, 0.3861], ["Si", 0.5, 1.0, 0.3861], ["Si", 0.6667, 0.3333, 0.3861], ["Si", 0.8333, 0.6667, 0.3861], ["Si", 0.8333, 0.1667, 0.3861], ["C", 0.1667, 0.6667, 0.372], ["C", 0.3333, 0.0, 0.372], ["C", 0.1667, 0.1667, 0.372], ["C", 0.3333, 0.5, 0.372], ["C", 0.5, 0.8333, 0.372], ["C", 0.5, 0.3333, 0.372], ["C", 0.6667, 0.6667, 0.372], ["C", 0.8333, 0.0, 0.372], ["C", 0.6667, 0.1667, 0.372], ["C", 0.8333, 0.5, 0.372], ["C", 0.0, 0.8333, 0.372], ["C", 0.0, 0.3333, 0.372], ["H", 0.1667, 0.6667, 0.3482], ["H", 0.3333, 0.0, 0.3482], ["H", 0.1667, 0.1667, 0.3482], ["H", 0.3333, 0.5, 0.3482], ["H", 0.5, 0.8333, 0.3482], ["H", 0.5, 0.3333, 0.3482], ["H", 0.6667, 0.6667, 0.3482], ["H", 0.8333, 0.0, 0.3482], ["H", 0.6667, 0.1667, 0.3482], ["H", 0.8333, 0.5, 0.3482], ["H", 0.0, 0.8333, 0.3482], ["H", 0.0, 0.3333, 0.3482], ["Si", 0.0015, 0.5018, 0.0008], ["Si", 0.168, 0.8317, 1.0], ["Si", 0.9975, 0.997, 0.0021], ["Si", 0.1639, 0.327, 0.0001], ["Si", 0.3318, 0.6648, 0.0008], ["Si", 0.3288, 0.1576, 0.9998], ["Si", 0.4899, 0.4903, 0.9978], ["Si", 0.6592, 0.8261, 0.999], ["Si", 0.5018, 0.9983, 0.9992], ["Si", 0.6649, 0.3327, 0.0], ["Si", 0.831, 0.6691, 0.9983], ["Si", 0.8348, 0.1681, 0.9992], ["C", 0.1663, 0.666, 0.0144], ["C", 0.3343, 0.9959, 0.0141], ["C", 0.1653, 0.1632, 0.0148], ["C", 0.3289, 0.4967, 0.0136], ["C", 0.4984, 0.8312, 0.0137], ["C", 0.4962, 0.3284, 0.0131], ["C", 0.6606, 0.6604, 0.0125], ["C", 0.8278, 0.9966, 0.0134], ["C", 0.6674, 0.1661, 0.0132], ["C", 0.833, 0.5017, 0.013], ["C", 0.0002, 0.8311, 0.0137], ["C", 0.0001, 0.3334, 0.0137], ["Si", 0.1666, 0.6667, 0.0564], ["Si", 0.3336, 0.9993, 0.056], ["Si", 0.1669, 0.1663, 0.0564], ["Si", 0.3325, 0.4993, 0.0558], ["Si", 0.5, 0.8331, 0.0559], ["Si", 0.4992, 0.3325, 0.0555], ["Si", 0.6651, 0.665, 0.0552], ["Si", 0.8315, 0.9993, 0.0558], ["Si", 0.6668, 0.1663, 0.0557], ["Si", 0.8332, 0.5008, 0.0556], ["Si", 0.0003, 0.8327, 0.0559], ["Si", 0.0001, 0.3334, 0.056], ["C", 0.1667, 0.5, 0.07], ["C", 0.3333, 0.8333, 0.07], ["C", 0.1667, 1.0, 0.07], ["C", 0.3333, 0.3333, 0.07], ["C", 0.5, 0.6667, 0.07], ["C", 0.5, 0.1667, 0.07], ["C", 0.6667, 0.5, 0.07], ["C", 0.8333, 0.8333, 0.07], ["C", 0.6667, 1.0, 0.07], ["C", 0.8333, 0.3333, 0.07], ["C", 0.0, 0.6667, 0.07], ["C", 0.0, 0.1667, 0.07], ["Si", 0.1667, 0.5, 0.1122], ["Si", 0.3333, 0.8333, 0.1122], ["Si", 0.1667, 1.0, 0.1122], ["Si", 0.3333, 0.3333, 0.1122], ["Si", 0.5, 0.6667, 0.1122], ["Si", 0.5, 0.1667, 0.1122], ["Si", 0.6667, 0.5, 0.1122], ["Si", 0.8333, 0.8333, 0.1122], ["Si", 0.6667, 1.0, 0.1122], ["Si", 0.8333, 0.3333, 0.1122], ["Si", 0.0, 0.6667, 0.1122], ["Si", 0.0, 0.1667, 0.1122], ["C", 0.1667, 0.6667, 0.1262], ["C", 0.3333, 0.0, 0.1262], ["C", 0.1667, 0.1667, 0.1262], ["C", 0.3333, 0.5, 0.1262], ["C", 0.5, 0.8333, 0.1262], ["C", 0.5, 0.3333, 0.1262], ["C", 0.6667, 0.6667, 0.1262], ["C", 0.8333, 0.0, 0.1262], ["C", 0.6667, 0.1667, 0.1262], ["C", 0.8333, 0.5, 0.1262], ["C", 0.0, 0.8333, 0.1262], ["C", 0.0, 0.3333, 0.1262], ["Si", 0.1667, 0.6667, 0.1683], ["Si", 0.3333, 0.0, 0.1683], ["Si", 0.1667, 0.1667, 0.1683], ["Si", 0.3333, 0.5, 0.1683], ["Si", 0.5, 0.8333, 0.1683], ["Si", 0.5, 0.3333, 0.1683], ["Si", 0.6667, 0.6667, 0.1683], ["Si", 0.8333, 0.0, 0.1683], ["Si", 0.6667, 0.1667, 0.1683], ["Si", 0.8333, 0.5, 0.1683], ["Si", 0.0, 0.8333, 0.1683], ["Si", 0.0, 0.3333, 0.1683], ["C", 1.0, 0.5, 0.1821], ["C", 0.1667, 0.8333, 0.1821], ["C", 0.0, 0.0, 0.1821], ["C", 0.1667, 0.3333, 0.1821], ["C", 0.3333, 0.6667, 0.1821], ["C", 0.3333, 0.1667, 0.1821], ["C", 0.5, 0.5, 0.1821], ["C", 0.6667, 0.8333, 0.1821], ["C", 0.5, 1.0, 0.1821], ["C", 0.6667, 0.3333, 0.1821], ["C", 0.8333, 0.6667, 0.1821], ["C", 0.8333, 0.1667, 0.1821], ["Si", 1.0, 0.5, 0.2243], ["Si", 0.1667, 0.8333, 0.2243], ["Si", 0.0, 0.0, 0.2243], ["Si", 0.1667, 0.3333, 0.2243], ["Si", 0.3333, 0.6667, 0.2243], ["Si", 0.3333, 0.1667, 0.2243], ["Si", 0.5, 0.5, 0.2243], ["Si", 0.6667, 0.8333, 0.2243], ["Si", 0.5, 1.0, 0.2243], ["Si", 0.6667, 0.3333, 0.2243], ["Si", 0.8333, 0.6667, 0.2243], ["Si", 0.8333, 0.1667, 0.2243], ["C", 0.1667, 0.6667, 0.2384], ["C", 0.3333, 0.0, 0.2384], ["C", 0.1667, 0.1667, 0.2384], ["C", 0.3333, 0.5, 0.2384], ["C", 0.5, 0.8333, 0.2384], ["C", 0.5, 0.3333, 0.2384], ["C", 0.6667, 0.6667, 0.2384], ["C", 0.8333, 0.0, 0.2384], ["C", 0.6667, 0.1667, 0.2384], ["C", 0.8333, 0.5, 0.2384], ["C", 0.0, 0.8333, 0.2384], ["C", 0.0, 0.3333, 0.2384], ["H", 0.1667, 0.6667, 0.2622], ["H", 0.3333, 0.0, 0.2622], ["H", 0.1667, 0.1667, 0.2622], ["H", 0.3333, 0.5, 0.2622], ["H", 0.5, 0.8333, 0.2622], ["H", 0.5, 0.3333, 0.2622], ["H", 0.6667, 0.6667, 0.2622], ["H", 0.8333, 0.0, 0.2622], ["H", 0.6667, 0.1667, 0.2622], ["H", 0.8333, 0.5, 0.2622], ["H", 0.0, 0.8333, 0.2622], ["H", 0.0, 0.3333, 0.2622], ["O", 0.8616, 0.1948, 0.646], ["Hf", 0.6111, 0.5918, 0.7639], ["O", 0.929, 0.7388, 0.782], ["Be", 0.1957, 0.3903, 0.6759], ["O", 0.9239, 0.4393, 0.8447], ["O", 0.0156, 0.519, 0.9632], ["Hf", 0.6963, 0.5618, 0.68], ["Be", 0.2823, 0.9886, 0.948], ["O", 0.1443, 0.6732, 0.8038], ["Be", 0.877, 0.9785, 0.8349], ["Hf", 0.3135, 0.9853, 0.7346], ["O", 0.9851, 0.0008, 0.9658], ["Be", 0.1711, 0.6651, 0.9499], ["Be", 0.3379, 0.8162, 0.851], ["O", 0.1559, 0.2977, 0.9633], ["O", 0.6578, 0.9363, 0.7081], ["O", 0.4809, 0.1391, 0.7607], ["Be", 0.3633, 0.9454, 0.8891], ["Hf", 0.6058, 0.2693, 0.7918], ["Hf", 0.9405, 0.6134, 0.7381], ["O", 0.3681, 0.1682, 0.6483], ["O", 0.8893, 0.3982, 0.7267], ["O", 0.8307, 0.0873, 0.8589], ["Be", 0.0061, 0.154, 0.9509], ["O", 0.7707, 0.2293, 0.7994], ["Be", 0.5734, 0.8177, 0.7307], ["O", 0.135, 0.3833, 0.8591], ["O", 0.7575, 0.7597, 0.6887], ["O", 0.6657, 0.8559, 0.6469], ["Hf", 0.827, 0.8477, 0.9362], ["O", 0.8995, 0.0703, 0.8059], ["Hf", 0.5267, 0.1841, 0.6755], ["O", 0.3337, 0.6207, 0.7789], ["Be", 0.9738, 0.1504, 0.6592], ["O", 0.8347, 0.6964, 0.9622], ["O", 0.8441, 0.6579, 0.6446], ["O", 0.736, 0.5853, 0.7334], ["O", 0.2763, 0.1479, 0.7243], ["O", 0.8953, 0.53, 0.9052], ["O", 0.3086, 0.2382, 0.849], ["O", 0.454, 0.1163, 0.8166], ["O", 0.2094, 0.9839, 0.7894], ["O", 0.91, 0.5806, 0.6906], ["O", 0.2936, 0.3181, 0.9136], ["O", 0.9035, 0.6732, 0.8535], ["Hf", 0.4466, 0.7481, 0.9249], ["Hf", 0.2254, 0.0431, 0.8339], ["Be", 0.0529, 0.8926, 0.7689], ["O", 0.5392, 0.5201, 0.649], ["Hf", 0.0614, 0.5127, 0.8837], ["O", 0.4529, 0.4641, 0.9626], ["Hf", 0.0876, 0.1572, 0.7259], ["O", 0.3727, 0.0116, 0.9189], ["Be", 0.3963, 0.3341, 0.7155], ["O", 0.678, 0.3372, 0.9637], ["O", 0.9926, 0.5118, 0.6448], ["O", 0.6461, 0.8149, 0.9616], ["O", 0.8614, 0.4718, 0.7777], ["O", 0.9963, 0.9992, 0.7568], ["O", 0.3574, 0.6915, 0.6484], ["O", 0.5158, 0.0104, 0.6463], ["Be", 0.877, 0.6444, 0.8878], ["Hf", 0.8377, 0.3689, 0.937], ["O", 0.7474, 0.8171, 0.8452], ["O", 0.9569, 0.9945, 0.6482], ["Hf", 0.9052, 0.3737, 0.681], ["O", 0.2707, 0.3553, 0.7008], ["O", 0.015, 0.9623, 0.8456], ["O", 0.6854, 0.3424, 0.6482], ["O", 0.2091, 0.6526, 0.916], ["Be", 0.888, 0.8134, 0.8607], ["O", 0.2183, 0.6545, 0.8563], ["Hf", 0.9387, 0.3321, 0.7633], ["O", 0.122, 0.3252, 0.7495], ["Hf", 0.4974, 0.8517, 0.6753], ["O", 0.5356, 0.3519, 0.6988], ["O", 0.9496, 0.1504, 0.6944], ["O", 0.4474, 0.8586, 0.883], ["Hf", 0.3169, 0.3898, 0.8747], ["O", 0.864, 0.1908, 0.9622], ["O", 0.8625, 0.7737, 0.8977], ["Be", 0.8887, 0.0389, 0.7722], ["O", 0.5077, 0.9963, 0.9627], ["O", 0.1038, 0.8329, 0.7378], ["O", 0.5968, 0.7846, 0.7641], ["O", 0.9524, 0.3196, 0.9063], ["O", 0.3126, 0.1307, 0.9638], ["Hf", 0.7979, 0.0969, 0.9013], ["O", 0.3223, 0.6718, 0.9639], ["Be", 0.3126, 0.3453, 0.9468], ["Hf", 0.2476, 0.5552, 0.8207], ["O", 0.4515, 0.6109, 0.8964], ["O", 0.9435, 0.066, 0.9201], ["O", 0.7148, 0.1938, 0.6944], ["O", 0.4356, 0.4661, 0.7421], ["O", 0.4267, 0.7124, 0.7133], ["O", 0.4132, 0.9794, 0.6986], ["O", 0.1836, 0.8276, 0.9625], ["Be", 0.9925, 0.6614, 0.658], ["O", 0.8468, 0.1252, 0.7481], ["O", 0.0755, 0.3817, 0.8014], ["O", 0.67, 0.175, 0.9169], ["O", 0.6656, 0.8746, 0.9073], ["O", 0.4243, 0.5543, 0.8407], ["Be", 0.5262, 0.0871, 0.9346], ["O", 0.3679, 0.8687, 0.7705], ["O", 0.1377, 0.3006, 0.6476], ["O", 0.6082, 0.4573, 0.7948], ["O", 0.1306, 0.5948, 0.7472], ["O", 0.2819, 0.9267, 0.8594], ["O", 0.1232, 0.4644, 0.6927], ["Be", 0.8037, 0.8693, 0.6639], ["Hf", 0.2672, 0.5209, 0.7295], ["Be", 0.2299, 0.6995, 0.773], ["O", 0.133, 0.8024, 0.6478], ["Be", 0.7766, 0.0969, 0.7117], ["O", 0.4474, 0.8012, 0.825], ["Hf", 0.5505, 0.7544, 0.8593], ["Be", 0.3768, 0.0111, 0.7888], ["Hf", 0.9425, 0.6116, 0.8132], ["Hf", 0.9189, 0.2542, 0.8301], ["Be", 0.4628, 0.7874, 0.7838]]}, "definitions": "The barrier for holes is the channel's valence edge less the insulator's, and that for electrons is the insulator's conduction edge less the channel's. By our own rule, the glass's valence edge passes over one filled level for every 20 anions, which in oxides usually puts it 0.2 to 0.7 eV under the highest, and with nitrogen can put it further. Its conduction edge passes over up to as many empty levels that are spread over fewer than ten atoms.", "run_times": ["r²SCAN and HSE06 on the channel's crystal (8 atoms): 8 s on 16 vCPUs (Intel Xeon).", "melt, quench and vibrations of the glass with PET-MAD, 6 runs (115 atoms): 3,082 to 3,896 s each on 4 vCPUs (AMD EPYC).", "r²SCAN relaxation of the glass in the DFT code, 6 runs (115 atoms): 161 to 520 s each on 16 vCPUs (AMD EPYC, Intel Xeon).", "levels of the glass in the DFT code, once with HSE06 and twice with dielectric-dependent PBE0, 6 runs (115 atoms): 367 to 739 s each on 16 vCPUs (AMD EPYC, Intel Xeon).", "melt and quench of the insulator on the channel with PET-MAD, 10 runs (290 atoms): 1,060 to 2,230 s each on 16 vCPUs (AMD EPYC, Intel Xeon).", "r²SCAN relaxation of the stack in the DFT code, 10 runs (386 atoms): 201 to 643 s each on 16 vCPUs (AMD EPYC, Intel Xeon)."]}